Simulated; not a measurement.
{"formula": "Mg4AuIn2", "space_group": "I4/mmm", "property": "Bader charges", "method": {"name": "r²SCAN, with Bader's analysis of the density", "program": "our DFT code", "known_error": "In our tests on over 100 crystals, our DFT code's and VASP's mean charges of an element differed by 0.01 e in the median, and by about 0.3 e at most, in perchlorates, where our DFT code's match a calculation with all the electrons."}, "notes": ["A Bader charge is not an oxidation state: in a salt it's usually smaller, and in an alloy it also counts how the atoms share the space.", "Our own script averages the atoms' charges, and gives any maximum of the density on a bond between two like atoms of a non-metal or metalloid to those atoms.", "Electrons between the atoms, as in an electride, count as an atom's unless the density has a maximum there.", "The values leave out spin–orbit coupling."], "values": {"mean_charges_e": {"Mg": 1.48, "Au": -3.31, "In": -1.31}, "mean_basin_volumes_Å3": {"Mg": 7.9, "Au": 49.8, "In": 36.9}}, "structure": {"cell": {"a": 4.58, "c": 14.794}, "sites": [["Mg", "8g", 0, 0.5, 0.1034], ["Au", "2a", 0, 0, 0], ["In", "4e", 0, 0, 0.2524]], "relaxed_in": "r²SCAN", "starting_structure": "a calculated one from the Alexandria database"}, "ground_state": {"method": "r²SCAN", "program": "our DFT code", "energy_above_hull_meV_per_atom": 9, "magnetic_order": "none"}, "run_times": {"this_property": ["Our DFT code, r²SCAN single point with Bader charges (7 atoms, 576 k-points): 12 s on 4 vCPUs (AMD EPYC)."]}}